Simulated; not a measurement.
{"fragment": "AlH(N(CH3)2)", "formula": "AlC2H7N", "face": "θ-CuAl₂(101)", "about": "Part of a network of reactions for the thermal atomic layer deposition of CuAl2 on itself. The slab was cut from the crystal at rev-vdW-DF2's lattice (a = 6.044, c = 4.870 Å), and is 6.3 Å thick, with its lowest 42% of atoms held and Al and Cu outermost. In rev-vdW-DF2 its surface energy is 20% above that of the lowest face that was tried, (001), at chemical potentials midway between those of the film's equilibria with its two neighbouring solids. In rev-vdW-DF2's tests of this slab with Cl, CO and an adatom, a finer k-mesh than the energies' moved an energy of adsorption by up to 0.03 eV (2.5%), a wider cell (where the site was the same) by 0.01 eV (1.1%), and more held layers by 0.11 eV (10.4%), where the percentages are of those energies' mean size. By rev-vdW-DF2's static energies this ending would take up more Al even at the film's Al-poor limit, so a lone fragment here binds to a face that would probably be partly covered. The film is taken to be this form of the crystal, though it may grow in another, or be amorphous.", "method": "Plane-wave PAW DFT. rev-vdW-DF2 made the structures and vibrations, from starts that learned potentials proposed, and r²SCAN+rVV10, optB88-vdW and RPBE are single points on those structures. optB88-vdW is close kin to rev-vdW-DF2, so their agreement shows little, and RPBE has no dispersion, so it binds large fragments too weakly. A star marks what is adsorbed. Each fragment is alone in its cell on a clean face, where a film that grows is crowded and rough. Energies are electronic, with no zero-point energy unless they say so. The slab is Al48Cu24, with its lowest 30 atoms held, in a cell of 1.41 nm² by 22.5 Å, with a dipole correction. Its k-mesh is 2×2 shifted for structures and 3×3 shifted for energies, which are extrapolated from a Gaussian smearing of 0.2 eV. Each energy had a search for lower electronic states. rev-vdW-DF2's also tested for a magnet, and the other methods have spin only where it found one. Free molecules and solids were relaxed in rev-vdW-DF2 too, in cells and meshes of their own, and each method has one cutoff for them and the slab. Atoms count as bonded within 1.22 times the sum of their covalent radii plus 0.1 Å, and hollows of different stacking aren't told apart. Wavenumbers are with the slab held still, so by the reduced mass the stretch of a bond to one of its atoms is too low, by up to about half where that atom is much the lighter.", "search": "The learned potential PET-MAD relaxed 112 starts, which were made by docking it at random sites. It then tried 64 changes to the lowest. Another learned potential relaxed 144 more starts. DFT relaxed 5 of the proposed structures.", "known_errors": ["Against 9 binding energies of H, O and small molecules on Ru, Rh and Ir, derived from measurements, the mean absolute error was 0.33 eV (29% of the mean size) in rev-vdW-DF2, 0.49 (43%) in r²SCAN+rVV10, 0.33 (29%) in optB88-vdW and 0.29 (25%) in RPBE. In rev-vdW-DF2, all of them were too strong. RPBE's error is mostly that of NH₃ and two alkanes, which it binds too weakly or not at all. In rev-vdW-DF2, 7 differences between them of over 0.2 eV (0.61 on average) were 25% off, and 100% had the right sign. So rev-vdW-DF2 missed our pass mark (0.2 eV and 25%, with differences under 50% off and 85% right in sign). Trends between faces are barely tested. No measured case had a halogen, a precursor or a large ligand, or was on Mo or a compound.", "In all 26 whole reactions that were checked against tabulated enthalpies (of metal halides, carbonyls and RuO₄), all four methods put the way from the gaseous precursor to the film too far uphill, by a mean 1.6 to 1.9 eV a molecule (47% to 57% of the mean size). Their spread doesn't show this error, and how it's shared among the steps is unknown.", "A random 75 early fragments were searched again, about three times as hard and from another seed. In rev-vdW-DF2 that found a state over 0.1 eV lower (3% of a mean formation energy) in 6 of them, by at most 0.8 eV. The larger ones among them had had about 50 to 65 starts on PET-MAD, where later ones have 112."], "first_starts_that_became_something_else_on_PET-MAD": {"Al(N(CH3)2)* + H*": 20}, "formation_energy_eV": {"reaction": "Al(solid) + 2 CH4(g) + NH3(g) → AlH(N(CH3)2)* + 2 H2(g)", "rev-vdW-DF2": 0.63, "r²SCAN+rVV10": 0.71, "optB88-vdW": 0.46, "RPBE": 1.83, "range": "1.37 eV, 151% of their mean size (0.25 eV without RPBE)", "signs": "agree"}, "in_rev-vdW-DF2": {"bonded": "Al to 1 Al and 1 Cu; N to 1 Al", "bonds_to_the_slab_Å": {"Al1–Cu(s)": [2.38], "Al1–Al(s)": [2.8], "N6–Al(s)": [2.0]}, "own_bonds_Å": {"Al1–N6": 1.99, "C2–N6": 1.49, "N6–C7": 1.49, "Al1–H11": 1.6}, "bader_charge_e": 0.08, "bader_charges_e": {"Al1": 1.68, "C2": 0.26, "N6": -1.51, "C7": 0.26}, "work_function_eV": {"clean": 4.6, "with_it": 4.18}, "d_band_centre_of_the_bonded_atoms_when_clean_eV": -3.3, "largest_move_of_a_slab_atom_Å": 0.63, "poses_and_their_eV_above_it_on_the_structures_mesh": [["Al to 1 Al and 1 Cu; N to 1 Al", 0.0], ["Al to 2 Al and 1 Cu; N to 1 Al", 0.03], ["Al to 3 Al and 1 Cu; N to 1 Al", 0.19], ["Al to 4 Al and 1 Cu; N to 1 Al; H to 1 Cu", 0.34], ["Al to 5 Al and 1 Cu; N to 1 Al; H to 1 Al", 0.41]], "structure_Å": "Al1 0.00 0.00 1.61; C2 -1.74 -2.04 2.58; H3 -1.22 -1.88 3.54; H4 -1.20 -2.80 2.00; H5 -2.76 -2.42 2.79; N6 -1.82 -0.76 1.81; C7 -2.58 0.21 2.65; H8 -2.07 0.35 3.62; H9 -3.61 -0.16 2.84; H10 -2.66 1.18 2.14; H11 0.55 -0.10 3.11; Cu(s) 1.36 0.22 -0.33; Al(s) -0.08 2.29 0.00; Al(s) -2.67 -1.04 0.02"}, "run_times": ["a search for a fragment's poses with the learned potential PET-MAD (83 atoms): 674 s on 16 vCPUs (Intel Xeon).", "relaxations with a learned potential, and not DFT (83 atoms): 20 s on one shared H100.", "rev-vdW-DF2 relaxation of a slab, 6 runs (72 to 83 atoms): 53 to 143 s each on 16 vCPUs (AMD EPYC, Intel Xeon).", "rev-vdW-DF2 single point on a slab, with a search for lower electronic states, 4 runs (72 to 83 atoms): 18 to 276 s each on 16 vCPUs (AMD EPYC, Intel Xeon).", "r²SCAN+rVV10 single point on a slab, with a search for lower electronic states, 2 runs (72 to 83 atoms): 152 to 288 s each on 16 vCPUs (Intel Xeon).", "optB88-vdW single point on a slab, with a search for lower electronic states, 2 runs (72 to 83 atoms): 28 to 57 s each on 16 vCPUs (AMD EPYC).", "RPBE single point on a slab, with a search for lower electronic states, 2 runs (72 to 83 atoms): 21 to 49 s each on 16 vCPUs (AMD EPYC).", "rev-vdW-DF2 force constants of an adsorbate by finite differences in the DFT code, 2 runs (83 atoms): 358 to 936 s each on 16 vCPUs (AMD EPYC, Intel Xeon)."]}